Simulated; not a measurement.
{"formula": "Rh3Sn", "space_group": "I4/mmm", "property": "optical response and colour of a metal", "method": {"name": "r²SCAN", "program": "dft", "known_error": "In our tests on 21 metals, its reflectance near 633 nm missed the measured one by 4 percentage points in the median, but by 19 to 28 in copper, TiN and AuAl₂, and in an earlier test by 38 in VN."}, "notes": ["The spectrum is that of independent particles, without local fields or spin–orbit coupling. The free electrons' damping isn't calculated, but taken as 0.1 eV. The transitions between bands are smeared by 0.1 eV, and their lifetimes, which would smooth peaks and dips, are left out.", "A reflectance is a flat surface's at normal incidence, and the colour is that of its mirror reflection in daylight. They and ε are means over polarisations. The film is free-standing and has that mean ε, and the sunlight is AM1.5G. The sphere is far smaller than the wavelength, and a value for a range is a mean over photon energy.", "These are the figures of the magnetic order that is given, and can change much with that order. The plasma energy and colour can be far off if the moments are false.", "The lowest plasmon is taken as the first energy at which ε₁ rises through zero with an ε₂ under 2, or under 5 if that zero is sharp. The strongest peak of energy loss can lie far higher. Over 8 eV ε₁ often grazes zero, so the plasmon can be many eV wide, and another zero could have counted. Its energy hasn't been tested against measurement.", "The remaining notes are on the crystal's structure and ground state.", "The magnetic orders were compared without spin–orbit coupling, which is strong on Rh, and can change which is lowest."], "caution": "The crystal's structure or ground state is in some doubt; see the notes after the results.", "values": {"unscreened_plasma_energy_of_free_electrons_eV": 3.79, "least_unscreened_plasma_energy_over_polarisations_eV": 3.6, "polarisation_of_plasmon_and_onset": "none, as they are those of the mean ε", "lowest_plasmon_eV": 21.05, "interband_onset_eV": null, "reflectance_percent": {"450 nm": 63, "550 nm": 66, "633 nm": 66, "650 nm": 65}, "permittivity_at_633_nm": {"ε1": -6.0, "ε2": 37}, "interband_ε2": {"0.5 eV": 64, "0.75 eV": 45, "1 eV": 41, "1.25 eV": 48, "1.5 eV": 43, "2 eV": 36, "3 eV": 16, "5 eV": 5.8}, "plasmonic_quality_−ε1/ε2_at_633_nm": 0.16, "colour_CIELAB": {"L*": 85, "a*": 0, "b*": 2, "C*": 2}, "sunlight_absorbed_by_an_opaque_piece_percent": 35, "daylight_through_a_10_nm_film_percent": 13, "width_of_hyperbolic_range_eV": 0.0, "absorption_of_a_small_sphere_in_water_um2_per_um3": {"400 to 700 nm": 11, "700 to 1350 nm": 3.1}, "mean_interband_ε2_from_800_to_2500_nm": 46}, "structure": {"cell": {"a": 3.996, "c": 7.579}, "sites": [["Rh", "2a", 0, 0, 0], ["Rh", "4d", 0, 0.5, 0.25], ["Sn", "2b", 0, 0, 0.5]], "relaxed_in": "r²SCAN", "starting_structure": "a calculated one from the Materials Project"}, "ground_state": {"method": "r²SCAN", "program": "dft", "energy_above_hull_meV_per_atom": 21, "magnetic_order": "ferromagnetic"}, "notes_on_the_results": {"notes": ["The DFT code found the electrons' ground state again for the spectrum, with its own PAW datasets, at the structure that an earlier build had relaxed. The spectrum's ε₁ includes, at each photon energy, the part from the empty bands above those that are summed, and from the atoms' cores where their datasets allow that.", "The free electrons' plasma energy is 3.79 eV (3.9 across c and 3.6 along c). The mean ε₁ first rises through zero at 0.78 eV, but with an ε₂ of 46 that is too damped to count as a plasmon. The lowest zero that is sharp, or has little loss, is the plasmon at 21.05 eV.", "The mean ε₂ of the transitions between bands is already over 1 at 0.3 eV, the lowest energy that is looked at, so no onset is given. A clear window, in which it stays under 1 just above the plasmon, is looked for only where the plasmon lies under 5 eV.", "At 633 nm, depending on the polarisation, it reflects 64% across c and 69% along c, a contrast of 4 points by the unrounded values.", "The absorption of a small sphere of it in water has no strong, clear peak between 0.5 and 5 eV, but rises to 78 μm² per μm³ by 5 eV. The sphere's plasmon needs ε₁ near −3.5 and a small ε₂.", "From 6.80 eV to 7.56 eV, ε₁ is negative for one polarisation and positive for another, and that is the widest of several such stretches. But to count as hyperbolic it has to be larger in size than ε₂ in both, and no such range is 0.05 eV wide. Within that stretch it comes nearest at 7.16 eV, where ε is 0.45 + 5.1i across c and −0.84 + 4.9i along c.", "The remaining notes are on the crystal's structure and ground state.", "The crystal lies 21 meV per atom above another structure of this formula, one from our own calculations in space group I4/mmm too but with its atoms arranged differently.", "DFT often gives a metal weak moments that the real one lacks, so this one's may not be real."]}, "run_times": {"this_property": ["r²SCAN single point with independent-particle optics (4 atoms, 3,456 k-points, 37 empty bands, k·p interpolation between the k-points, spin-polarised): 1.9 min on 16 vCPUs (Intel Xeon)."]}}